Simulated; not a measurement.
{"formula": "CsCuBrF2", "space_group": "Cmcm", "property": "relaxed structure and formation energy", "method": {"name": "r²SCAN+U (U = 3 eV on Cu)", "program": "dft", "known_error": "On oxides, oxysalts and halides of mono- and divalent Cu in our tests, each left out of the fit of its elements' energies, it missed measured formation enthalpies by 0.02 eV per atom on average. Its competing phases and elements may have used any of our builds. Put on one zero, their energies agreed within 0.13 meV per atom in nine of ten, but about one magnetic run in fifty ended in another state."}, "notes": ["A learned potential took the relaxation's first steps, and DFT finished it. No distortion of lower symmetry was looked for, except any that an order of spins or orbitals brings, so the crystal may be unstable against one.", "The hull is built from a list of measured and predicted phases of these elements, in the same method. Most of those were relaxed by a learned potential and then loosely by DFT, which in a few left the potential's cell as it was.", "The energies of the metals with a U, and of O₂, F₂ and Cl₂, each have a shift that is fitted to measured formation enthalpies.", "The formation energy is relative to bcc Cs, Cu's fitted energy, solid Br₂ and F₂'s fitted energy.", "Our list of phases has no other structure of this formula, so none was compared.", "In our tests on five chlorides and bromides, the gap in r²SCAN with a U was up to 1.5 eV too narrow. We have tested no fluoride, whose gap may be several eV too narrow.", "r²SCAN+U can choose the wrong magnetic order, or give one to a crystal that really has none."], "caution": "Some of these results are doubtful; see the notes after them.", "values": {"formation_energy_eV_per_atom": -1.903, "energy_above_hull_meV_per_atom": 58, "band_gap_eV": 1.52, "gap_is_direct": false, "least_direct_gap_eV": 1.55, "density_g_per_cm3": 4.79, "volume_Å3_per_atom": 21.78, "magnetic_order": "antiferromagnetic", "kind_of_order_is_decided_in_this_method": true, "net_moment_μB_per_formula_unit": 0.0, "dimensions_of_bonding": 3, "is_polar": false, "nearest_neighbours_Å": {"Cu–F": 1.81, "Cu–Br": 2.83, "Cs–F": 2.97}, "neighbours": {"Cs": "6 F (4 at 2.97 and 2 at 2.98 Å) and 3 Br (1 at 3.64 and 2 at 3.87 Å)", "Cu": "2 F at 1.81 Å (180° apart) and 4 Br at 2.83 Å [CuF₂Br₄ octahedron]", "Br": "4 Cu at 2.83 Å and 3 Cs (1 at 3.64 and 2 at 3.87 Å)", "F": "1 Cu at 1.81 Å and 3 Cs (2 at 2.97 and 1 at 2.98 Å)"}, "shortest_distances_of_other_pairs_Å": {"Cu–Cu": 3.91}, "lowest_mixture_of_other_formulas": [{"formula": "CsCu2F5", "space_group": "P2_1/c", "share_of_atoms": 0.45, "formation_energy_eV_per_atom": -2.2}, {"formula": "Cs2CuBr4", "space_group": "Pnma", "share_of_atoms": 0.35, "formation_energy_eV_per_atom": -1.389, "structure_is_from": "the Materials Project"}, {"formula": "Cs7Cu6F19", "space_group": "P2_1/c", "share_of_atoms": 0.2, "formation_energy_eV_per_atom": -2.425, "structure_is_from": "the Materials Project"}], "energy_above_that_mixture_meV_per_atom": 58}, "structure": {"cell": {"a": 4.002, "b": 13.923, "c": 7.818}, "sites": [["Cs", "4c", 0, 0.2681, 0.25], ["Cu", "4a", 0, 0, 0], ["Br", "4c", 0, 0.5298, 0.25], ["F", "8f", 0, 0.1284, 0.5389]], "relaxed_in": "r²SCAN+U (U = 3 eV on Cu)", "before_relaxation": {"source": "a calculated one from the Alexandria database", "space_group": "Cmcm", "cell": {"a": 4.019, "b": 14.123, "c": 7.898}, "sites": [["Cs", "4c", 0, 0.2689, 0.25], ["Cu", "4a", 0, 0, 0], ["Br", "4c", 0, 0.5257, 0.25], ["F", "8f", 0, 0.1294, 0.5343]]}}, "notes_on_the_results": {"notes": ["Through its 4 Br and 2 F, Cu shares edges with 4 Cu, and corners with 4 Cu (Cu–Br–Cu 163°). That count leaves out Cs.", "Occupations of the d shells' natural orbitals, out of 1 for each spin, with U = 3 eV on Cu: Cu, majority 1.00 × 4, 0.97 and minority 1.00 × 4, 0.30.", "The electrons with a U may settle in several states, and this is the lowest that a search found in this cell.", "The band gap is indirect, from the zone-boundary point k = (0.5, 0.5, 0) to the zone-boundary point k = (0.5, 0.5, 0.5). The least direct gap lies at the zone-boundary point k = (0.5, 0.5, 0). Here k is in the reciprocal axes of the conventional cell."]}, "run_times": {"relaxation_and_ground_state": ["The learned potential PET-MAD, first guess at the structure, which DFT may not use (10 atoms): 16 s on 4 vCPUs (Intel Xeon).", "r²SCAN+U single point, 16 runs: from 8 s (10 atoms, 48 k-points, light settings) to 44 s (20 atoms, 24 k-points, spin-polarised, light settings) on 4 vCPUs (Intel Xeon), summing to 6.5 min.", "r²SCAN+U single point (10 atoms, 162 k-points, spin-polarised): 15 s on 16 vCPUs (Intel Xeon).", "r²SCAN+U search for the lowest filling of the orbitals, 2 runs (10 atoms, 12 k-points, spin-polarised, light settings): 10 to 29 s each on 4 vCPUs (Intel Xeon).", "r²SCAN+U relaxation (10 atoms, 96 k-points, spin-polarised, 5 steps): 27 s on 16 vCPUs (Intel Xeon).", "r²SCAN+U single point with band energies, 2 runs (10 atoms, 162 k-points, spin-polarised): 14 s (bands at 36 k-points) and 20 s (bands at 93 k-points) on 16 vCPUs (Intel Xeon).", "Together these used 50 vCPU-minutes."]}}